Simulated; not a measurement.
{"formula": "PdPuCl6", "space_group": "C2/m", "property": "orbital make-up of the electronic states", "method": {"name": "r²SCAN+rVV10, with Löwdin's projections of the states", "program": "our DFT code", "known_error": "In our tests on 61 crystals, our DFT code and VASP agreed within 0.05 eV on a centre and 1 point on a share nine times in ten, but another choice of orbitals often changes a share by 10 to 60% of itself, and typically moves a centre by 0.1 eV, or by 0.3 for an early metal's d and 0.7 for a metal's p."}, "notes": ["Our DFT code projects the states on free atoms' orbitals, made orthogonal by Löwdin's method, and our own script averages over energy, so counts and shares are approximate.", "A shell's centre is the mean energy of the middle 80% of its filled states, over all its element's atoms, and its marks are the means around their 10% and 90% points. Its count includes its share of the bonds, so a formally empty shell has one too.", "Energies are from the valence-band top, and states are counted down to −12 eV, or −17 for Pu 6d and Cl 3p. A shell may have gaps between its marks, so its centre is a mean and needn't be a level. Weight in a distant band can pull a mark far out, and the centre too.", "In reality the 5f states of Pu are much changed by spin–orbit coupling and by correlation, which are left out, so their figures are only a rough guide.", "The shares of the highest filled and the lowest empty state are means over any states that are degenerate with them. Those within 0.3 eV can differ, since a flatter band nearby can outweigh that state.", "The rest of the states lies in shells that aren't named, such as most elements' outer s, or in no orbital, as between the atoms. Most metals' empty p shells aren't projected on, so their neighbours' counts and shares take in part of that weight.", "The d shell of Pu is wide enough to take in part of the neighbours' states, so its weight in the filled states can be too high.", "The remaining notes are on the crystal's structure and ground state.", "A partly filled 5f shell has several states in r²SCAN, and a calculation can end in one that is up to 0.1 eV per atom above the lowest, with another gap and another ranking of the magnetic orders.", "r²SCAN puts the filled 5f levels of plutonium too high and the empty ones too low, so the real gap may be much wider than r²SCAN's, as it was by 1.5 to 2 eV in our tests of three dioxides.", "r²SCAN+rVV10 can choose the wrong magnetic order, or give one to a crystal that really has none."], "caution": "The crystal's structure or ground state is in some doubt; see the notes after the results.", "values": {"filled_shells": {"Pd 4d": {"electrons_per_atom": 8.7, "centre_eV": -2.07, "lower_mark_eV": -4.9, "upper_mark_eV": -0.4}, "Pu 6d": {"electrons_per_atom": 2.1, "centre_eV": null, "lower_mark_eV": null, "upper_mark_eV": -1.9}, "Pu 5f": {"electrons_per_atom": 5.0, "centre_eV": -1.33, "lower_mark_eV": -2.7, "upper_mark_eV": -0.4}, "Cl 3p": {"electrons_per_atom": 5.2, "centre_eV": -2.73, "lower_mark_eV": -4.5, "upper_mark_eV": -1.1}}, "shares_within_0.3_eV_of_the_valence_band_top_percent": {"Pd 4d": 48, "Pu 5f": 23, "Cl 3p": 23, "Pu 6d": 1, "the rest": 5}, "shares_within_0.3_eV_of_the_conduction_band_bottom_percent": {"Pu 5f": 69, "Cl 3p": 22, "Pd 4d": 7, "the rest": 2}, "shares_of_the_highest_filled_state_percent": {"Pd 4d": 38, "Pu 5f": 35, "Cl 3p": 23, "the rest": 4}, "shares_of_the_lowest_empty_state_percent": {"Pu 5f": 74, "Cl 3p": 19, "Pd 4d": 5, "the rest": 2}}, "structure": {"cell": {"a": 6.635, "b": 10.45, "c": 6.66, "beta": 112.59}, "sites": [["Pd", "2a", 0, 0, 0], ["Pu", "2d", 0, 0.5, 0.5], ["Cl", "4i", 0.277, 0, 0.7313], ["Cl", "8j", 0.2117, 0.161, 0.2246]], "relaxed_in": "r²SCAN+rVV10", "starting_structure": "a calculated one from the Alexandria database"}, "ground_state": {"method": "r²SCAN+rVV10", "program": "our DFT code", "energy_above_hull_meV_per_atom": 55, "magnetic_order": "antiferromagnetic", "kind_of_order_is_decided_in_this_method": false}, "notes_on_the_results": {"notes": ["Part of Pu 6d lies far down, among the s bands, which pull its lower mark down to −15.3 eV, and can pull its centre too, which comes out at −6.02 eV, so neither is given as a value.", "The remaining notes are on the crystal's structure and ground state.", "The ground state's moments on plutonium are the spins alone, without the orbital moments that spin–orbit coupling brings. The real moments on plutonium, and their order, may be quite different, or they may vanish.", "The magnetic order is undecided, since the lowest states are too close to rank with confidence.", "The gap depends on the order: in r²SCAN+rVV10 and on the same k-points, another state, with a net moment of 4.0 μB per formula unit, has a gap that is 0.18 eV narrower."]}, "run_times": {"this_property": ["Our DFT code, r²SCAN+rVV10 single point with density of states (16 atoms, 108 k-points, 500-point k-mesh for the density of states, spin-polarised): 2.5 min on 16 vCPUs (Intel Xeon)."]}}